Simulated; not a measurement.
{"formula": "MgAu2F8", "space_group": "C2/m", "property": "Bader charges", "method": {"name": "r²SCAN+rVV10, with Bader's analysis of the density", "program": "our DFT code", "known_error": "In our tests on over 100 crystals, our DFT code's and VASP's mean charges of an element differed by 0.01 e in the median, and by about 0.3 e at most, in perchlorates, where our DFT code's match a calculation with all the electrons."}, "notes": ["Sites are numbered by element in the order of the structure's list, and are given only where an element's atoms differ by 0.05 e or more.", "A Bader charge is not an oxidation state: in a salt it's usually smaller, and in an alloy it also counts how the atoms share the space.", "Our own script averages the atoms' charges, and gives any maximum of the density on a bond between two like atoms of a non-metal or metalloid to those atoms.", "The values leave out spin–orbit coupling.", "The remaining notes are on the crystal's structure and ground state.", "In our tests on compounds of Rh, Ir, Pd, Pt or Au with oxygen or a halogen, the gap in r²SCAN+rVV10 was typically 30 to 50% narrower than HSE06's, which may itself be too wide."], "structure": {"cell": {"a": 8.841, "b": 6.432, "c": 5.321, "beta": 102.71}, "sites": [["Mg", "2a", 0, 0, 0], ["Au", "4i", 0.3515, 0, 0.7438], ["F", "4i", 0.1317, 0, 0.7485], ["F", "4i", 0.4323, 0, 0.2565], ["F", "8j", 0.1427, 0.1983, 0.2373]], "relaxed_in": "r²SCAN+rVV10", "starting_structure": "a calculated one from the Alexandria database"}, "values": {"mean_charges_e": {"Mg": 1.81, "Au": 1.59, "F": -0.62}, "charges_of_unlike_sites_e": {"F1": -0.66, "F2": -0.56, "F3": -0.64}, "mean_basin_volumes_Å3": {"Mg": 4.7, "Au": 16.1, "F": 13.8}}, "ground_state": {"method": "r²SCAN+rVV10", "program": "our DFT code", "energy_above_hull_meV_per_atom": 21, "magnetic_order": "none"}, "notes_on_the_results": {"notes": ["The remaining notes are on the crystal's structure and ground state.", "The crystal lies 21 meV per atom above another structure of this formula, a measured one (COD 1510402) in space group P2_1/c."]}, "run_times": {"this_property": ["Our DFT code, r²SCAN+rVV10 single point with Bader charges (11 atoms, 288 k-points): 6 s on 16 vCPUs (AMD EPYC)."]}}